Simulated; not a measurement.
{"formula": "Sr4Ce3NpN8", "space_group": "R-3m", "property": "Mössbauer parameters", "of": {"nucleus": "237Np"}, "method": {"name": "r²SCAN", "program": "dft", "known_error": "In our tests its isomer shifts missed 6 measured ones by 6 mm/s on average, of a range of 92."}, "notes": ["The parameters are for atoms at rest. They are calculated with harder PAW data than usual. Velocities are for the γ ray of 59.54 keV. The coupling is eQVzz, for the ground level's tabulated quadrupole moment Q of +3886 mb (Stone, IAEA, INDC(NDS)-0833, 2021).", "The isomer shift is against NpAl₂, from the density at the nucleus by a straight line that is fitted to the measured shifts of 6 sites. So few sites, of which only one is in a metal, make the known error itself unsure. The one of Np(VI) was missed by 16 mm/s when it was left out of the fit. We haven't compared this nucleus's calculated couplings with measured ones.", "Spin–orbit coupling is left out, which can move the gradients at and beside Ce and Np. In our tests it moved some heavy elements' by next to nothing, and Bi's in Bi₂Se₃ by over half.", "The gradients are those of the magnetic state, whose order, uneven filling of the orbitals or slight distortion can give a site a gradient or an asymmetry that the structure's symmetry forbids.", "The remaining notes are on the crystal's structure and ground state.", "A partly filled 5f shell has several states in r²SCAN, and a calculation can end in one that is up to 0.1 eV per atom above the lowest, with another gap and another ranking of the magnetic orders.", "The ground state's moments on neptunium are the spins alone, without the orbital moments that spin–orbit coupling brings. The real moments on neptunium, and their order, may be quite different, or they may vanish.", "r²SCAN puts the filled 5f levels of neptunium too high and the empty ones too low, so the real gap may be much wider than r²SCAN's.", "The ground state's two gaps alone don't show whether spin–orbit coupling has inverted the bands.", "With spin–orbit coupling a gap in r²SCAN is usually too narrow, unless the bands are inverted, so it needn't be nearer the real one than the gap without.", "r²SCAN can choose the wrong magnetic order, or give one to a crystal that really has none."], "structure": {"cell": {"a": 7.249, "c": 17.963}, "sites": [["Sr", "3a", 0, 0, 0], ["Sr", "9e", 0.5, 0, 0], ["Ce", "9d", 0.5, 0, 0.5], ["Np", "3b", 0, 0, 0.5], ["N", "6c", 0, 0, 0.2353], ["N", "18h", 0.1638, 0.8362, 0.5688]], "relaxed_in": "r²SCAN", "starting_structure": "a calculated one from the Alexandria database"}, "values": {"sites": {"Np": {"isomer_shift_mm_per_s": -12, "quadrupole_coupling_mm_per_s": null}}}, "ground_state": {"method": "r²SCAN", "program": "dft", "energy_above_hull_meV_per_atom": 8, "magnetic_order": "ferromagnetic"}, "notes_on_the_results": {"notes": ["At Np the calculation gives a quadrupole coupling eQVzz of +37.92 mm/s, from Vzz = +19.4 along c and η = 0, with Vzz in 10²¹ V/m².", "No quadrupole coupling is given as a value, since the f shell may be partly filled, and this calculation can't be relied on for which of its orbitals are filled.", "No hyperfine field is given, since at Np it usually comes mostly from the 5f electrons' orbital moment, which needs spin–orbit coupling."]}, "run_times": {"this_property": ["r²SCAN single point with electric field gradients (16 atoms, 196 k-points, spin-polarised, 800 eV cutoff): 88 s on 16 vCPUs (Intel Xeon)."]}}